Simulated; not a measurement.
{"formula": "Si", "space_group": "Fd-3m", "property": "a dopant's or impurity's charge states, levels and formation energy", "of": {"defect": "Rh on Si's site"}, "series": ["Guests on Si's site in Si (Fd-3m)", "Rh on Si's site in different crystals"], "results": {"r²SCAN": {"method": {"name": "r²SCAN supercell at one k-point, searched from several starting structures in PBEsol, corrected for its size, and set against HSE06's band edges, with the energies of the states that are stable or nearly so from a larger supercell of 128 atoms at four k-points", "program": "VASP 6.6.1 for the supercells and the alignment of the band edges, and our DFT code for the host's permittivities, gap in HSE06 and competing phases, with our own scripts for the search, the relaxations and the size correction", "known_error": "As it's run here, against 33 measured levels of 4d and 5d metals on a site (21 in Si or Ge), this method was 0.18 eV off on average, or 14% of the gap (35% at worst), and mostly too high, where guessing mid-gap is 26% off. Any that it didn't find in the gap (5) count as at its edge. That passed our mark. The tests of the method as it's run here weren't blind: the calculation, and our rules for which values count, were refined after results on those cases had been seen, though nothing was fitted to them. Formation energies were checked only for 8 interstitial 3d metals in Si, and were 0.43 eV (16%) from measured ones on average, and mostly too low.", "formation_energies": "They are VASP's, all lowered by 0.03 eV, which is our DFT code's difference from it on single points at a charge of +1, each with its own elements. That is because VASP's PAW files here are lighter."}, "values": {"host_band_gap_in_HSE06_eV": 1.14, "stable_charges": [1, 0, -1], "transition_levels": [{"charges": "+1/0", "above_valence_band_eV": 0.62, "below_conduction_band_eV": 0.53}, {"charges": "0/-1", "above_valence_band_eV": 1.09, "below_conduction_band_eV": 0.05}], "formation_energy_with_fermi_level_at_valence_band_top_eV": {"+1": 1.69, "0": 2.31, "-1": 3.4, "-2": 5.09}, "formation_energy_with_fermi_level_in_mid_gap_eV": 2.26, "growth_for_these_energies": {"favours_the_defect": "most", "chemical_potentials_from_elements_at_0_K_eV": {"Rh": -1.72, "Si": 0.0}, "in_equilibrium_with": ["solid Rh₃Si₄ from the Materials Project"]}, "unpaired_electrons": {"+1": 0, "0": 1, "-1": 0}, "capture_of_a_carrier": {"check_of_the_relaxation_energy": {"in_128_atoms_with_four_k_points_eV": 0.08, "note": "With those four the defect's level is a partly filled band, which can hide a real Jahn–Teller distortion, so that cell's value may itself be too low."}, "doubt": "In r²SCAN a larger supercell with four k-points makes the relaxation energy 64% lower. With those four the defect's level is a partly filled band, which can hide a real Jahn–Teller distortion, so that cell's value may itself be too low. Neither cell's value is known to be right. This capture's own is the first cell's, so it and the distance, Huang–Rhys factor, barrier and emission that go with it can't be trusted. The zero-phonon line doesn't depend on it.", "charge_before": 0, "captures": "hole", "zero_phonon_line_eV": 0.62, "mean_phonon_energy_meV": 35, "huang_rhys_factor": null, "classical_barrier_to_nonradiative_capture_eV": null, "emission_peak_if_radiative_eV": null, "emission_width_at_300_K_eV": null}}, "bader_charges": {"method": "Bader's partition of r²SCAN's density in our DFT code, on VASP's structures and spins, in units of e. They are usually much smaller than formal charges.", "doubt": "For this defect, or for many in silicon, our DFT code warned of the partition, or left some electrons in basins without a nucleus. So all these charges may be far off.", "by_the_cell's_charge": {"+1": {"guest": -1.34, "atom_that_it_replaces": 0.0, "nearest_neighbours": [{"element": "Si", "count": 4, "mean_charge": 0.33, "in_the_perfect_crystal": 0.0}]}, "0": {"guest": -1.46, "atom_that_it_replaces": 0.0, "nearest_neighbours": [{"element": "Si", "count": 4, "mean_charge": 0.41, "in_the_perfect_crystal": 0.0}]}, "−1": {"guest": -1.47, "atom_that_it_replaces": 0.0, "nearest_neighbours": [{"element": "Si", "count": 4, "mean_charge": 0.47, "in_the_perfect_crystal": 0.0}]}}}, "second_code": {"method": "Our DFT code repeated the stable states in r²SCAN as single points on VASP's structures and spins, with its own PAW files and its own energies of the elements. It then searched each for a lower electronic state, with the spin free and the atoms held. The structures, the band edges, any change in a larger supercell and any hydrogen-like estimate are taken from the first calculation, so those aren't checked.", "levels_above_valence_band": {"(+1/0)": {"VASP_eV": 0.62, "dft_eV": 0.61, "difference_as_percent_of_the_gap": -0.8}, "(0/−1)": {"VASP_eV": 1.09, "dft_eV": 1.08, "difference_as_percent_of_the_gap": -1.1}}, "formation_energy_from_the_elements_in_mid_gap": {"VASP_eV": 0.57, "dft_eV": 0.54, "difference_as_percent": -5.5}, "search_by_charge": {"+1": "It found no state more than 0.05 eV lower.", "0": "It found no state more than 0.05 eV lower.", "−1": "It found no state more than 0.05 eV lower."}}, "g0w0": {"method": "Our DFT code ran G₀W₀ from r²SCAN, without spin–orbit coupling, on the host's own cell, with a k-mesh of 5×5×5, and on the defect's closed shells, with the supercell's 54 sites and one k-point. A closed shell's quasiparticle gives the level with the atoms held, and our own code corrects that for the cell's size, taking its charge as a point. VASP's energy of the relaxation that follows is added where an electron leaves, and subtracted where one arrives. A level that takes several electrons at once is the mean of its steps. These levels weren't converged in the cell's size or checked against measurements, and a d or f level can depend strongly on the functional from which G₀W₀ starts.", "host's_gap_eV": 1.29, "levels": {"(+1/0)": {"r²SCAN's_level_as_percent_of_HSE06's_gap": 54, "G₀W₀'s_level_above_its_valence_band_eV": 0.64, "as_percent_of_its_gap": 49, "steps": [{"from_charge": 1, "to_charge": 0, "G₀W₀'s_level_with_the_atoms_held_eV": 0.6, "r²SCAN's_relaxation_energy_eV": 0.17}]}, "(0/−1)": {"r²SCAN's_level_as_percent_of_HSE06's_gap": 96, "G₀W₀'s_level_above_its_valence_band_eV": 1.18, "as_percent_of_its_gap": 91, "steps": [{"from_charge": -1, "to_charge": 0, "G₀W₀'s_level_with_the_atoms_held_eV": 0.68, "r²SCAN's_relaxation_energy_eV": 0.23, "change_in_a_larger_supercell_eV": 0.27}]}}}}, "HSE06": {"method": {"name": "HSE06 supercell at one k-point, with the atoms relaxed from where r²SCAN left them after a search in PBEsol, and corrected for its size, with r²SCAN's changes of energy in a larger supercell of 128 atoms at four k-points", "program": "Our DFT code, after the semilocal runs in VASP 6.6.1, with our own scripts for the search, the relaxations and the size correction", "known_error": "As it's run here, against 33 measured levels of 4d and 5d metals on a site (21 in Si or Ge), this method was 0.12 eV off on average, or 10% of the gap (32% at worst), and mostly too high, where guessing mid-gap is 26% off. Any that it didn't find in the gap (6) count as at its edge. That passed our mark. The tests of the method as it's run here weren't blind: the calculation, and our rules for which values count, were refined after results on those cases had been seen, though nothing was fitted to them."}, "values": {"host_band_gap_eV": 1.14, "stable_charges": [1, 0, -1], "transition_levels": [{"charges": "+1/0", "above_valence_band_eV": 0.54, "below_conduction_band_eV": 0.6}, {"charges": "0/-1", "above_valence_band_eV": 0.97, "below_conduction_band_eV": 0.17}], "capture_of_a_carrier": {"check_of_the_relaxation_energy": {"in_the_first_supercell_at_one_k_point_eV": 0.17, "in_128_atoms_with_four_k_points_eV": 0.03, "note": "With those four the defect's level is a partly filled band, which can hide a real Jahn–Teller distortion, so that cell's value may itself be too low."}, "doubt": "In r²SCAN a larger supercell with four k-points makes the relaxation energy 82% lower. With those four the defect's level is a partly filled band, which can hide a real Jahn–Teller distortion, so that cell's value may itself be too low. Neither cell's value is known to be right. This capture's own is the first cell's, so it and the distance, Huang–Rhys factor, barrier and emission that go with it can't be trusted. The zero-phonon line doesn't depend on it.", "charge_before": 1, "captures": "electron", "zero_phonon_line_eV": 0.6, "mean_phonon_energy_meV": 35, "huang_rhys_factor": null, "classical_barrier_to_nonradiative_capture_eV": null, "emission_peak_if_radiative_eV": null, "emission_width_at_300_K_eV": null}}}, "DD-RSH-CAM": {"method": {"name": "DD-RSH-CAM supercell at one k-point, with the atoms relaxed from where r²SCAN left them after a search in PBEsol, and corrected for its size, with r²SCAN's changes of energy in a larger supercell of 128 atoms at four k-points", "program": "Our DFT code, after the semilocal runs in VASP 6.6.1, with our own scripts for the search, the relaxations and the size correction", "known_error": "As it's run here, against 31 measured levels of 4d and 5d metals on a site (21 in Si or Ge), this method was 0.17 eV off on average, or 13% of the gap (32% at worst), and mostly too high, where guessing mid-gap is 25% off. Any that it didn't find in the gap (6) count as at its edge. That passed our mark. It gave no value for 2 more. The tests of the method as it's run here weren't blind: the calculation, and our rules for which values count, were refined after results on those cases had been seen, though nothing was fitted to them."}, "values": {"host_band_gap_eV": 1.09, "stable_charges": [1, 0, -1], "transition_levels": [{"charges": "+1/0", "above_valence_band_eV": 0.54, "below_conduction_band_eV": 0.54}, {"charges": "0/-1", "above_valence_band_eV": 0.96, "below_conduction_band_eV": 0.13}], "capture_of_a_carrier": {"check_of_the_relaxation_energy": {"in_128_atoms_with_four_k_points_eV": 0.08, "note": "With those four the defect's level is a partly filled band, which can hide a real Jahn–Teller distortion, so that cell's value may itself be too low."}, "doubt": "In r²SCAN a larger supercell with four k-points makes the relaxation energy 64% lower. With those four the defect's level is a partly filled band, which can hide a real Jahn–Teller distortion, so that cell's value may itself be too low. Neither cell's value is known to be right. This capture's own is the first cell's, so it and the distance, Huang–Rhys factor, barrier and emission that go with it can't be trusted. The zero-phonon line doesn't depend on it.", "charge_before": 0, "captures": "hole", "zero_phonon_line_eV": 0.54, "mean_phonon_energy_meV": 35, "huang_rhys_factor": null, "classical_barrier_to_nonradiative_capture_eV": null, "emission_peak_if_radiative_eV": null, "emission_width_at_300_K_eV": null}}}}, "formation_energy_from_the_elements_in_mid_gap": {"about": "The guest comes from its element at 0 K, and any atom that it replaces returns to its own, so no compound limits their chemical potentials. The Fermi level is in the middle of HSE06's gap, and each method has its own lowest charge there. The elements have r²SCAN's structures and magnetic orders in each method, but for weak moments and moves worth under 0.05 eV, and any change that r²SCAN found in a larger supercell is added in each. Unless it's noted otherwise, the r²SCAN and rev-vdW-DF2 values are VASP's, shifted by our DFT code's difference from it on single points in r²SCAN. The HSE06 value comes from the same code and supercells as its levels, with no dispersion forces. The rev-vdW-DF2 value comes from single points in VASP on r²SCAN's structures and spins, at each charge within 0.5 eV of the lowest in r²SCAN. HSE06's and rev-vdW-DF2's formation energies haven't been checked against measurements. The charge in mid-gap is +1 in r²SCAN, 0 in HSE06, +1 in rev-vdW-DF2. HSE06's value rests on elemental Rh, and a hybrid is poorly suited to a metal with partly filled d bands.", "r²SCAN": {"program": "VASP, shifted towards our DFT code", "charge": 1, "energy_eV": 0.54}, "HSE06": {"program": "our DFT code", "charge": 0, "energy_eV": 0.49, "by_charge_with_fermi_level_at_valence_band_top_eV": {"+1": -0.04, "0": 0.49, "−1": 1.47}}, "rev-vdW-DF2": {"program": "VASP, shifted towards our DFT code", "charge": 1, "energy_eV": 0.62}, "agreement": {"on_the_sign": "they agree", "spread_eV": 0.13, "spread_as_percent_of_the_mean_size": 24}}, "explaining_quantities": {"about": "These are for the first supercell, and the charges that came out stable, except those whose energy is only an estimate. Each functional relaxes from the last one's structure, and stops once it's predicted to gain under 8 meV more (16 in r²SCAN, after its first step), so distances may be a few hundredths of an Å off its own minimum, or still the last one's. One k-point can split bonds that should be equal, by as much as 6% for a soft centre in a narrow gap, and so a splitting of that size doesn't show a real distortion. A guest's move off its site may be false too. Orbitals are Kohn–Sham ones at the supercell's one k-point, which misses the band edges, and count from that functional's own valence-band top with no correction for the cell's charge, so they aren't transition levels. The nearest atoms needn't all be bonded.", "host_band_edges_on_r²SCAN's_structure_with_the_mean_potentials_aligned": {"r²SCAN": {"valence_band_top_eV": 0.0, "conduction_band_bottom_eV": 0.79}, "HSE06": {"valence_band_top_eV": -0.26, "conduction_band_bottom_eV": 0.88}}, "host_static_permittivity_in_r²SCAN_principal_values": [11.7, 11.7, 11.7], "r²SCAN": {"moments_and_shares": "within VASP's atomic spheres", "nearest_atoms_of_the_replaced_atom_Å": {"Si": [2.35, 2.35, 2.36, 2.36]}, "by_charge": {"+1": {"no_atom_moved_in_this_functional": true, "nearest_atoms_Å": {"Si": [2.33, 2.33, 2.33, 2.33]}, "guest_off_its_site_Å": 0.07, "largest_move_of_a_host_atom_Å": 0.08, "the_cell's_moment_μB": 0, "highest_filled_orbital": {"eV": -0.37, "percent_on_the_guest": 6}, "lowest_empty_orbital": {"eV": 0.41, "percent_on_the_guest": 46}}, "0": {"no_atom_moved_in_this_functional": true, "nearest_atoms_Å": {"Si": [2.3, 2.31, 2.31, 2.31]}, "guest_off_its_site_Å": 0.1, "largest_move_of_a_host_atom_Å": 0.11, "the_cell's_moment_μB": 1, "highest_filled_orbital": {"eV": 0.08, "percent_on_the_guest": 42}, "lowest_empty_orbital": {"eV": 0.6, "percent_on_the_guest": 44}}, "-1": {"nearest_atoms_Å": {"Si": [2.27, 2.29, 2.3, 2.3]}, "guest_off_its_site_Å": 0.29, "largest_move_of_a_host_atom_Å": 0.23, "the_cell's_moment_μB": 0, "highest_filled_orbital": {"eV": 0.24, "percent_on_the_guest": 38}, "lowest_empty_orbital": {"eV": 1.15, "percent_on_the_guest": 40}}}}, "HSE06": {"moments_and_shares": "Hirshfeld's and Voronoi's, in our DFT code", "nearest_atoms_of_the_replaced_atom_Å": {"Si": [2.35, 2.35, 2.36, 2.36]}, "by_charge": {"+1": {"nearest_atoms_Å": {"Si": [2.35, 2.35, 2.35, 2.35]}, "guest_off_its_site_Å": 0.06, "largest_move_of_a_host_atom_Å": 0.06, "the_cell's_moment_μB": 0, "highest_filled_orbital": {"eV": -0.43, "percent_on_the_guest": 2}, "lowest_empty_orbital": {"eV": 0.85, "percent_on_the_guest": 25}}, "0": {"nearest_atoms_Å": {"Si": [2.31, 2.32, 2.32, 2.33]}, "guest_off_its_site_Å": 0.11, "largest_move_of_a_host_atom_Å": 0.11, "the_cell's_moment_μB": 1, "moment_on_the_guest_μB": 0.27, "highest_filled_orbital": {"eV": 0.09, "percent_on_the_guest": 21}, "lowest_empty_orbital": {"eV": 1.01, "percent_on_the_guest": 23}}, "-1": {"nearest_atoms_Å": {"Si": [2.26, 2.29, 2.3, 2.3]}, "guest_off_its_site_Å": 0.31, "largest_move_of_a_host_atom_Å": 0.25, "the_cell's_moment_μB": 0, "highest_filled_orbital": {"eV": 0.14, "percent_on_the_guest": 17}, "lowest_empty_orbital": {"eV": 1.53, "percent_on_the_guest": 18}}}}, "DD-RSH-CAM": {"moments_and_shares": "Hirshfeld's and Voronoi's, in our DFT code", "nearest_atoms_of_the_replaced_atom_Å": {"Si": [2.35, 2.35, 2.36, 2.36]}, "by_charge": {"+1": {"no_atom_moved_in_this_functional": true, "nearest_atoms_Å": {"Si": [2.33, 2.33, 2.33, 2.33]}, "guest_off_its_site_Å": 0.07, "largest_move_of_a_host_atom_Å": 0.08, "the_cell's_moment_μB": 0, "highest_filled_orbital": {"eV": -0.4, "percent_on_the_guest": 2}, "lowest_empty_orbital": {"eV": 0.83, "percent_on_the_guest": 24}}, "0": {"no_atom_moved_in_this_functional": true, "nearest_atoms_Å": {"Si": [2.3, 2.31, 2.31, 2.31]}, "guest_off_its_site_Å": 0.1, "largest_move_of_a_host_atom_Å": 0.11, "the_cell's_moment_μB": 1, "moment_on_the_guest_μB": 0.28, "highest_filled_orbital": {"eV": 0.08, "percent_on_the_guest": 19}, "lowest_empty_orbital": {"eV": 1.0, "percent_on_the_guest": 22}}, "-1": {"nearest_atoms_Å": {"Si": [2.25, 2.28, 2.29, 2.29]}, "guest_off_its_site_Å": 0.3, "largest_move_of_a_host_atom_Å": 0.25, "the_cell's_moment_μB": 0, "highest_filled_orbital": {"eV": 0.13, "percent_on_the_guest": 16}, "lowest_empty_orbital": {"eV": 1.5, "percent_on_the_guest": 16}}}}}, "structure": {"host": {"relaxed_in": "r²SCAN", "relaxed_by": "our DFT code", "origin_choice": 2, "cell": {"a": 5.444}, "sites": [["Si", "8a", 0.125, 0.125, 0.125]], "starting_structure": "a measured one from the Crystallography Open Database"}, "defect_in_r²SCAN": {"supercell_vectors_Å": [[8.167, -8.167, 0.0], [8.167, 0.0, 8.167], [0.0, -8.167, 8.167]], "the_16_nearest_atoms_from_the_guest_by_charge_Å": {"+1": [["Si", 1.32, 1.32, -1.39], ["Si", -1.36, 1.38, 1.29], ["Si", -1.32, -1.32, -1.4], ["Si", 1.38, -1.36, 1.29], ["Si", -0.02, -2.72, 2.65], ["Si", -2.73, -0.01, 2.66], ["Si", 0.03, 2.74, 2.65], ["Si", 2.74, 0.03, 2.66], ["Si", -2.71, -2.71, -0.08], ["Si", 2.72, 2.72, -0.08], ["Si", 2.74, -2.72, -0.11], ["Si", -2.73, 2.74, -0.11], ["Si", 0.04, -2.7, -2.78], ["Si", -0.03, 2.71, -2.78], ["Si", -2.7, 0.04, -2.78], ["Si", 2.71, -0.02, -2.78]], "0": [["Si", -1.4, -1.4, -1.17], ["Si", -1.33, 1.28, 1.39], ["Si", 1.4, 1.39, -1.21], ["Si", 1.29, -1.32, 1.39], ["Si", 0.0, 2.7, -2.6], ["Si", -0.01, -2.72, -2.6], ["Si", 2.71, 0.0, -2.61], ["Si", -2.72, -0.02, -2.6], ["Si", -2.72, 2.7, 0.07], ["Si", 2.7, -2.72, 0.07], ["Si", 0.0, 2.69, 2.79], ["Si", 2.7, -0.01, 2.79], ["Si", 2.75, 2.74, 0.1], ["Si", -0.02, -2.73, 2.79], ["Si", -2.73, -0.02, 2.79], ["Si", -2.77, -2.77, 0.1]], "-1": [["Si", -1.48, -1.47, -0.9], ["Si", 1.48, 1.46, -0.97], ["Si", -1.26, 1.21, 1.5], ["Si", 1.22, -1.25, 1.5], ["Si", -0.06, -2.72, -2.38], ["Si", 0.05, 2.72, -2.4], ["Si", -2.74, -0.06, -2.38], ["Si", 2.73, 0.05, -2.4], ["Si", -2.7, 2.68, 0.25], ["Si", 2.68, -2.7, 0.25], ["Si", 2.79, 2.79, 0.32], ["Si", -0.02, 2.67, 2.95], ["Si", 2.67, -0.02, 2.95], ["Si", 0.0, -2.69, 2.94], ["Si", -2.7, 0.0, 2.95], ["Si", -2.82, -2.82, 0.33]]}}}, "notes": {"on all the methods": ["Charges from +1 to −3 were calculated, in a supercell of 54 atoms whose images lie 11.5 Å apart. There, at one mean-value k-point, away from Γ, VASP relaxed 29 defect structures with PBEsol, and then, with r²SCAN, the best at each charge that the defect held. A relaxation stops, often at its first step in the second functional, once it is predicted to gain under 4 meV more in the first or 8 meV in the second (16 after its first step), and that gain is counted. One that runs out of steps may have up to 50 meV left. The size correction (after Kumagai and Oba) uses a static permittivity of 11.7. Of the structures in PBEsol, 12 began from random distortions, at charges of +1, 0 and −1. Where PBEsol left other forms near the best there, the lowest few were relaxed in r²SCAN too. That stage found no clearly lower state that is counted.", "At a charge of −1 the larger supercell changed the energy by far more than is usual, so the two cells may have relaxed to different structures, and the energies and levels there are less sure.", "Only the nearest neighbours are listed, so longer bonds may be left out.", "Every value leaves out spin–orbit coupling, which in r²SCAN narrows the host's gap by 0.02 eV (2%).", "The host was relaxed with its symmetry kept. On a coarser k-mesh that both codes took, VASP's gap with the supercell's PAW files differs from our DFT code's in HSE06 by +0.010 eV (+0.9%), and in DD-RSH-CAM by +0.034 eV (+3.1%).", "DD-RSH-CAM's share of exact exchange comes from the electronic permittivity in r²SCAN, and wasn't made self-consistent. Fitted to the screening in the random-phase approximation on r²SCAN's bands, its inverse range is 1.23 Å⁻¹.", "The search can still miss a lower structure. In 91 settled defects of a random sample, twelve further random starting structures at each charge that they held lowered the least energy at some Fermi level by over 0.1 eV in 11, in r²SCAN's first supercell. The median of those falls was 0.4 eV (17% of the gap), and the largest 1.9 eV. Counting unstable charges too, 27 of 424 states fell by over 0.1 eV. This record's values include no such further random structures.", "To scale any error here, 0.1 eV is 8.8% of this crystal's gap in HSE06. The tests and other runs of ours that the methods' notes cite mostly used earlier builds of the programs."], "on r²SCAN": ["Aligned by the mean electrostatic potential, HSE06's valence-band top lies 0.26 eV below r²SCAN's, and its conduction-band bottom 0.09 eV above r²SCAN's, whose gap is 0.79 eV with the supercell's settings. Unless it is said below, a deep level stays put while those edges move, so its depth changes by that edge's shift.", "With r²SCAN, VASP also relaxed the states that are stable or nearly so in a larger supercell, of 128 atoms whose images lie 15.4 Å apart, and corrected them likewise. That changed their energies by +0.04 eV at +1, +0.26 eV at 0 and +0.53 eV at −1. In that cell they and the perfect crystal were last relaxed with four k-points in place of one, which by itself changed their energies by up to 0.32 eV. The results include those changes, while the structures and the relaxation that follows a capture are the first cell's. Any other charge takes the change of the nearest one that was repeated. Counting from the valence-band top, the first cell alone gave (+1/0) at 0.40 eV; (0/−1) at 0.82 eV. A still larger cell might move (+1/0), (0/−1) and the formation energy by up to as much again, either way.", "At a charge of −1, it has 4 Si at 2.27 to 2.30 Å, where Si had 4 Si at 2.36 Å, and lies 0.3 Å off the site. At a charge of 0, with one unpaired electron and 42% of the atoms' spin on one Rh, it has 4 Si at 2.31 Å, where Si had 4 Si at 2.36 Å. At a charge of +1, it has 4 Si at 2.33 Å, where Si had 4 Si at 2.36 Å.", "At a charge of 0 the defect can capture a hole from the valence-band top, which frees 0.62 eV. The atoms then move, by 2.3 amu^½ Å in mass-weighted distance, and give 0.22 eV to phonons. By the forces that set off that motion, the phonons' mean energy is 35 meV. Any error in HSE06's gap passes into these energies. This isn't the light of a transition within Rh's own d or f shells, which wasn't calculated. In our tests of an earlier version of this method in GaN, emission peaks were 0.15 to 0.9 eV too low, or 4 to 26% of its gap. In r²SCAN a larger supercell with four k-points makes the relaxation energy 64% lower. With those four the defect's level is a partly filled band, which can hide a real Jahn–Teller distortion, so that cell's value may itself be too low. Neither cell's value is known to be right. This capture's own is the first cell's, so it and the distance, Huang–Rhys factor, barrier and emission that go with it can't be trusted. The zero-phonon line doesn't depend on it.", "Where Rh has a partly filled d or f shell, its levels are less sure, since r²SCAN misplaces such a shell.", "With the Fermi level at the valence-band top, the formation energy is 7.14 eV at a charge of −3. By these runs that charge is never stable, and in a larger cell the defect may not keep it.", "At a charge of −2, where it isn't stable, the last carriers may be the band's own, which only so small a cell holds near the defect. The level (0/−1) lies inside r²SCAN's own conduction band, and would leave the gap if it moved with that edge to HSE06's. The level (0/−1) lies so near the conduction-band bottom that the charge −1 may not be stable.", "The chemical potentials rest on energies at 0 K in r²SCAN, by our DFT code, of the elements, the host and any competing phases, each relaxed within its symmetry and searched for lower magnetic states in small cells. Those phases were picked from lists of known and predicted crystals by earlier calculations and learned potentials' estimates, so one may have been missed. Unmeasured cells that seem to be only the host with a little of the guest weren't counted."], "on HSE06": ["Our DFT code then relaxed the perfect cell and six of the defect's structures in HSE06, on the same lattice. The perfect cell's atoms hardly moved. The valence-band top is the perfect cell's highest level, moved by HSE06's step from its k-point to the true top, and the gap of 1.1 eV is HSE06's by our DFT code.", "At each structure's end our DFT code searched for a lower electronic state, with the net spin free. The atoms were held in that search, so it can miss a state that is lower only once they have moved. For the states that count it found none more than 0.03 eV lower.", "With r²SCAN, VASP also relaxed the states that are stable or nearly so in a larger supercell, of 128 atoms whose images lie 15.4 Å apart, and corrected them likewise. That changed their energies by +0.04 eV at +1, +0.26 eV at 0 and +0.53 eV at −1. In that cell they and the perfect crystal were last relaxed with four k-points in place of one, which by itself changed their energies by up to 0.32 eV. HSE06 wasn't run in that cell, and its energies at those charges are given the same changes. A still larger cell might move a level by up to as much again, either way. Any other charge takes the change of the nearest one that was repeated.", "As the Fermi level rises through the gap, the defect's charge goes from +1 to 0, then −1. (+1/0) lies 0.54 eV above the valence-band top and 0.60 eV below the conduction-band bottom. (0/−1) lies 0.97 eV above the valence-band top and 0.17 eV below the conduction-band bottom.", "Counting from the valence-band top, the study from r²SCAN's energies, in the same gap, has (+1/0) at 0.62 eV; (0/−1) at 1.09 eV.", "At a charge of −1, it has 4 Si at 2.26 to 2.30 Å, where Si had 4 Si at 2.36 Å, and lies 0.3 Å off the site. At a charge of 0, with one unpaired electron and 54% of the atoms' spin on one Rh and two Si, it has 4 Si at 2.32 Å, where Si had 4 Si at 2.36 Å. At a charge of +1, it has 4 Si at 2.35 Å, where Si had 4 Si at 2.36 Å.", "The defect's own relaxation in HSE06 gained 0.01 eV at +1, 0.00 eV at 0, 0.01 eV at −1, 0.01 eV at −2 and 0.02 eV at −3.", "At a charge of +1 the defect can capture an electron from the conduction-band bottom, which frees 0.60 eV. The atoms then move, by 2.4 amu^½ Å in mass-weighted distance, and give 0.21 eV to phonons. By the forces that set off that motion, the phonons' mean energy is 35 meV. Any error in HSE06's gap passes into these energies. This isn't the light of a transition within Rh's own d or f shells, which wasn't calculated. This hybrid's light, as it's calculated here, wasn't checked against measurement. In r²SCAN a larger supercell with four k-points makes the relaxation energy 82% lower. With those four the defect's level is a partly filled band, which can hide a real Jahn–Teller distortion, so that cell's value may itself be too low. Neither cell's value is known to be right. This capture's own is the first cell's, so it and the distance, Huang–Rhys factor, barrier and emission that go with it can't be trusted. The zero-phonon line doesn't depend on it.", "Where Rh has a partly filled d or f shell, its levels are less sure, since its starting structures and spins come from semilocal functionals, and a hybrid too can misplace such a shell."], "on DD-RSH-CAM": ["Our DFT code then relaxed the perfect cell and six of the defect's structures in DD-RSH-CAM, on the same lattice. The perfect cell's atoms hardly moved. The valence-band top is the perfect cell's highest level, moved by DD-RSH-CAM's step from its k-point to the true top, and the gap of 1.1 eV is DD-RSH-CAM's by our DFT code. DD-RSH-CAM's share of exact exchange falls from 100% at short range to 8% at long range, which is the inverse of the crystal's electronic permittivity, and is half way between at 0.4 Å.", "At each structure's end our DFT code searched for a lower electronic state, with the net spin free. The atoms were held in that search, so it can miss a state that is lower only once they have moved. For the states that count it found none more than 0.03 eV lower.", "With r²SCAN, VASP also relaxed the states that are stable or nearly so in a larger supercell, of 128 atoms whose images lie 15.4 Å apart, and corrected them likewise. That changed their energies by +0.04 eV at +1, +0.26 eV at 0 and +0.53 eV at −1. In that cell they and the perfect crystal were last relaxed with four k-points in place of one, which by itself changed their energies by up to 0.32 eV. DD-RSH-CAM wasn't run in that cell, and its energies at those charges are given the same changes. A still larger cell might move a level by up to as much again, either way. Any other charge takes the change of the nearest one that was repeated.", "As the Fermi level rises through the gap, the defect's charge goes from +1 to 0, then −1. (+1/0) lies 0.54 eV above the valence-band top and 0.54 eV below the conduction-band bottom. (0/−1) lies 0.96 eV above the valence-band top and 0.13 eV below the conduction-band bottom.", "Counting from the valence-band top, the study from r²SCAN's energies, in HSE06's gap of 1.1 eV, has (+1/0) at 0.62 eV; (0/−1) at 1.09 eV. That puts (+1/0) 0.53 eV and (0/−1) 0.05 eV below HSE06's conduction-band bottom.", "At a charge of −1, it has 4 Si at 2.25 to 2.29 Å, where Si had 4 Si at 2.36 Å, and lies 0.3 Å off the site. At a charge of 0, with one unpaired electron and 42% of the atoms' spin on one Rh and one Si, it has 4 Si at 2.31 Å, where Si had 4 Si at 2.36 Å. At a charge of +1, it has 4 Si at 2.33 Å, where Si had 4 Si at 2.36 Å.", "The defect's own relaxation in DD-RSH-CAM gained 0.00 eV at +1, 0.00 eV at 0, 0.01 eV at −1, 0.01 eV at −2 and 0.02 eV at −3.", "At a charge of 0 the defect can capture a hole from the valence-band top, which frees 0.54 eV. The atoms then move, by 2.3 amu^½ Å in mass-weighted distance, and give 0.21 eV to phonons. By the forces that set off that motion, the phonons' mean energy is 35 meV. Any error in DD-RSH-CAM's gap passes into these energies. This isn't the light of a transition within Rh's own d or f shells, which wasn't calculated. This hybrid's light, as it's calculated here, wasn't checked against measurement. In r²SCAN a larger supercell with four k-points makes the relaxation energy 64% lower. With those four the defect's level is a partly filled band, which can hide a real Jahn–Teller distortion, so that cell's value may itself be too low. Neither cell's value is known to be right. This capture's own is the first cell's, so it and the distance, Huang–Rhys factor, barrier and emission that go with it can't be trusted. The zero-phonon line doesn't depend on it.", "Where Rh has a partly filled d or f shell, its levels are less sure, since its starting structures and spins come from semilocal functionals, and a hybrid too can misplace such a shell."]}, "run_times": ["HSE06 single point, with a search for lower states, in our DFT code (54 atoms): 86 s on 8 vCPUs (AMD EPYC).", "HSE06 relaxation, with a search for lower states, in our DFT code, 2 runs (54 atoms): 32 to 297 s each on 8 vCPUs (AMD EPYC).", "HSE06 band edges of the host in our DFT code (2 atoms): 4 s on 16 vCPUs (AMD EPYC).", "HSE06 relaxation, with a search for lower states, in our DFT code, 4 runs (54 atoms): 13 to 28 s each on one H100.", "HSE06 relaxation, with a search for lower states, in our DFT code, 2 runs (54 atoms): 17 to 23 s each on one H200.", "DD-RSH-CAM single point, with a search for lower states, in our DFT code (54 atoms): 83 s on 8 vCPUs (AMD EPYC).", "DD-RSH-CAM relaxation, with a search for lower states, in our DFT code, 2 runs (54 atoms): 36 to 251 s each on 8 vCPUs (AMD EPYC, Intel Xeon).", "DD-RSH-CAM band edges of the host in our DFT code (2 atoms): 6 s on 16 vCPUs (AMD EPYC).", "DD-RSH-CAM relaxation, with a search for lower states, in our DFT code, 2 runs (54 atoms): 22 to 33 s each on one H200.", "DD-RSH-CAM relaxation, with a search for lower states, in our DFT code, 4 runs (54 atoms): 21 to 31 s each on one H100.", "HSE06 single point, with a search for lower states, in our DFT code (54 atoms): 13 s on one H100.", "DD-RSH-CAM single point, with a search for lower states, in our DFT code (54 atoms): 22 s on one H200.", "HSE06 single point of a reference in our DFT code, 2 runs (1 to 2 atoms): 9 to 16 s each on 8 vCPUs (AMD EPYC).", "r²SCAN single point, with a search for lower states, in our DFT code, 4 runs (54 atoms): 22 to 41 s each on 8 vCPUs (AMD EPYC).", "r²SCAN single point of a reference in our DFT code, 2 runs (1 to 2 atoms): 3 to 5 s each on 8 vCPUs (AMD EPYC).", "G₀W₀ of the host in our DFT code (2 atoms): 5 s on 16 vCPUs (AMD EPYC).", "G₀W₀ of a doped supercell in our DFT code, 2 runs (54 atoms): 32 to 33 s each on 16 vCPUs (AMD EPYC)."]}